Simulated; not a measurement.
{"series": "Core levels after adsorption of the radicals CH3, NH2, OH and F on amorphous SiO₂ with 4.1 Si–CH₃ per nm²", "what_changes": "the element", "about": "These values are gathered from the members' own records, and the series may have further members that aren't given here. A pair of members is compared in the methods that have both. The methods disagree on it if two put it in opposite orders, each by more than any stated margin, and it's otherwise too close to tell if one is within that margin. Signs are counted likewise. A percentage is null where the mean size is within the margin. Agreement between methods doesn't show that they're right.", "quantities": [{"quantity": "shift from the substrate's own line, of a surface atom that the species has changed, in eV", "methods_and_checks": ["Plane-wave PAW DFT in VASP 6.6.1, as the difference of total energies with and without a core hole, corrected on a surface for the hole's periodic images. Each functional takes the same structure, which r²SCAN+rVV10 in our DFT code relaxed, mostly from a learned potential's proposal. Each element's binding energies are tied to one measured line, so the functionals' agreement on their size shows little, and it's their changes between members that test them. The runs have a frozen core, and on our test molecules r²SCAN's 2p shifts of Al, Si, P and S were on average 6 to 7% larger than all-electron PySCF's, by up to 0.6 eV, and some metals' were off by as large a share or more. A small shift whose initial- and final-state parts nearly cancel can be off by a larger one. A member with unlike atoms of an element gives the sort that its note names. Unless the quantity names an element, that atom can be of another element from one member to the next, as the one that binds comes first. Outside metals each face has its own zero, its vacuum level, so a change of binding energy between faces includes that of their potentials, and spectra wouldn't show it as it stands. Members can differ in their site and coverage, and their own records have the known errors."], "members": [{"member": "OH", "note": "2p3/2 of surface Si bonded to 2 O and C, and to O of the species; its sort is unchecked against measurements", "r²SCAN": -0.91, "HSE06": -0.9, "PBEsol": -0.82}, {"member": "F", "note": "2p3/2 of surface Si bonded to 4 O, and to F of the species; its sort is unchecked against measurements", "r²SCAN": 0.17, "HSE06": 0.32, "PBEsol": 0.03}], "agreement": {"margin": 0.1, "all methods": {"on_each_member's_sign": {"agree": 1, "disagree": 0, "too_close_to_tell": 1}, "on_each_pair's_order": {"agree": 1, "disagree": 0}}, "HSE06 against r²SCAN": {"on_each_member's_sign": {"agree": 2, "disagree": 0}, "on_each_pair's_order": {"agree": 1, "disagree": 0}, "mean_difference": 0.08, "mean_absolute_difference_as_percent_of_the_mean_size": 14.8, "mean_absolute_difference_in_changes_between_members_as_percent_of_their_mean_size": 13.0}, "PBEsol against r²SCAN": {"on_each_member's_sign": {"agree": 1, "disagree": 0, "too_close_to_tell": 1}, "on_each_pair's_order": {"agree": 1, "disagree": 0}, "mean_difference": -0.025, "mean_absolute_difference_as_percent_of_the_mean_size": 21.3, "mean_absolute_difference_in_changes_between_members_as_percent_of_their_mean_size": 21.3}}}]}